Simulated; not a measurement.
{"formula": "CoNi2Cu", "space_group": "R-3m", "property": "magnetic ground state among collinear orders", "method": {"name": "r²SCAN", "program": "dft", "known_error": "On metals of V to Ni other than oxides and halides in our tests, it told rightly whether a magnet has a net moment or is an antiferromagnet in 82 of 96, made strong magnets' net moments 14% too large on average, and gave moments to 13 of 22 that have no magnetic order. Its competing phases and elements may have used any of our builds. Put on one zero, their energies agreed within 0.13 meV per atom in nine of ten, but about one magnetic run in fifty ended in another state."}, "notes": ["The moments are spins alone, and a site's is that within a sphere whose radius is about 0.4 of its atom's shortest bond.", "Moments that are too large can reverse the polarisation's sign, as they do in iron.", "r²SCAN puts the magnetic metals Cr, Fe and Co too low in energy beside many of their compounds, so one that has been made can seem unstable, most of all where that element is among its competing phases.", "In our tests r²SCAN made most magnetic metals' net moments too large, a few by over half. A weak moment can be several times too large, and even a large one may not be real."], "caution": "Some of these results are doubtful; see the notes after them.", "structure": {"cell": {"a": 2.47, "c": 24.481}, "sites": [["Co", "3a", 0, 0, 0], ["Ni", "6c", 0, 0, 0.2515], ["Cu", "3b", 0, 0, 0.5]], "relaxed_in": "r²SCAN", "starting_structure": "a calculated one from the Alexandria database"}, "values": {"magnetic_order": "ferromagnetic", "kind_of_order_is_decided_in_this_method": false, "net_moment_μB_per_formula_unit": 3.19, "magnetisation_T": 0.86, "site_moments_μB": {"Co": 2.0, "Ni": 0.71}, "spin_polarisation_at_fermi_level_percent": -65, "list_of_orders": [{"order": "parallel spins", "energy_meV_per_magnetic_atom": 0}, {"order": "spins opposed in none of the Co–Ni pairs at 2.46 Å and all of the Ni–Ni pairs at 4.39 Å", "energy_meV_per_magnetic_atom": 1.3}, {"order": "spins opposed in 1/6 of the Co–Ni pairs at 2.46 Å and 1/3 of the Ni–Ni pairs at 4.39 Å (0.3 to 0.6 μB on Ni)", "energy_meV_per_magnetic_atom": 91}]}, "ground_state": {"method": "r²SCAN", "program": "dft", "energy_above_hull_meV_per_atom": 38}, "notes_on_the_results": {"notes": ["By their coarse meshes of k-points, the list's energies can be several meV off.", "The polarisation is averaged over about 0.1 eV, and is negative since it favours the minority spin.", "The magnetic order is undecided, since the lowest states are too close to rank with confidence. One of them has opposed spins and no net moment, and the values are for another.", "This is the lowest state found from ten collinear starts. The list's distances and energies, per Co or Ni atom, are from rougher runs with fewer k-points, on the structure relaxed from parallel spins. With the full k-points, and relaxed only where that promised a gain, the best other state lies 2.2 meV per Co or Ni atom higher. The list leaves out further states, from +132 up."]}}